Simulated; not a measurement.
{"formula": "GdVO3", "space_group": "Pnma", "property": "barrier to an ion's migration", "of": {"ion": "Gd", "charge": 3, "mechanism": "vacancy", "path": "the easiest"}, "method": {"name": "r²SCAN+U (U = 1 eV on V) in a supercell, on paths from nudged elastic bands in the learned potential PET-OMat", "program": "The DFT code, with UPET 0.3.1 and ASE 3.30 for the paths"}, "notes": ["The barrier is the least energy, above the lowest form of one isolated vacancy, at which the hops that were found join into an endless path. The energy to make the vacancy, its binding to other defects, and zero-point motion are left out.", "The potential's own figures and the size corrections come from structures that the learned potential PET-OMat relaxed and DFT didn't. The potential was trained on PBE, and has no notion of charge.", "Each energy has its own size correction, for the strain between the defect and its periodic copies, which the potential finds in a cell of 320 atoms. By a sum over point charges, the charge's interaction with its copies makes the barrier too high by about 2.0 eV divided by the static permittivity, which wasn't calculated.", "The search follows a limited number of forms and hops, and can miss a lower path.", "Fixed settings of the search for hops, unless a run says otherwise: BFGS relaxes the defect's forms to 0.015 eV/Å or for 150 steps, whichever comes first. Each hop is first relaxed halfway along, in up to 5 of the roomiest ways past the atoms in between. Only hops that may bear on a barrier, and a few more, get a band, by one of those ways. Another way gets one only if its middle lies below that band's top, so a lower way can be missed. A band starts with 5 to 9 images between its ends, and has springs of 1 eV/Å² and the improved tangent. FIRE moves it to 0.3 eV/Å or for 25 steps, and then, with its top image climbing and looser limits for the others, to 0.04 eV/Å or for 80 steps. A band that passes a resting place is split there. A top image that hasn't settled is then moved on its own, by BFGS. A hop is given up if its ends relax to other places, if over 0.12 eV/Å is left on its top image, or if an atom jumps over 2.2 Å between images. In a larger cell BFGS relaxes each form and saddle to 0.01 eV/Å or for 110 steps, with a saddle kept from moving along its band. Any band still running 120 minutes into the search is stopped, and so is any relaxation at 180 minutes.", "Fixed settings of DFT's correction of a hop: it takes up to 10 quasi-Newton steps, which start from the potential's force constants and move no atom over 0.2 Å. They end once the next is predicted to change the energy by under 0.02 eV, or 0.06 after the last that is allowed, and that change is added. A saddle whose first forces reach 0.15 eV/Å (rms) is also tested by a step off it, if any step is left.", "The remaining notes are on the crystal's structure and ground state.", "In our tests on oxides, the gap in r²SCAN with a U missed measured ones by 0.5 eV on average, and was about as often too wide as too narrow.", "r²SCAN+U can choose the wrong magnetic order, or give one to a crystal that really has none."], "caution": "Some of these results are doubtful; see the notes after them.", "structure": {"cell": {"a": 5.701, "b": 7.59, "c": 5.331}, "sites": [["Gd", "4c", 0.0675, 0.25, 0.4822], ["V", "4a", 0, 0, 0], ["O", "4c", 0.4626, 0.25, 0.6054], ["O", "8d", 0.1918, 0.5531, 0.6988]], "relaxed_in": "r²SCAN+U (U = 1 eV on V)", "starting_structure": "a calculated one from the Materials Project"}, "values": {"barrier_eV": 2.88, "path_crosses_the_crystal": "along b", "hops_calculated_in_DFT": [{"between": "two Gd sites", "length_Å": 3.88, "saddle_above_the_lowest_form_eV": 2.88}, {"between": "two Gd sites", "length_Å": 4.03, "direction": "along ⟨101⟩", "saddle_above_the_lowest_form_eV": 3.13}], "neighbours_of_the_moving_ion": {"at_the_limiting_saddle": "4 O at 2.11 to 2.34 Å, 2 more O at 2.78 Å and 4 V at 2.83 to 2.98 Å", "nearest_other_atom_there": "O at 3.43 Å", "nearest_O_there_had_they_not_moved": "1.57 to 2.41 Å", "nearest_O_when_it_is_on_its_lattice_site": "6 at 2.28 to 2.53 Å"}, "size_correction_in_the_barrier_eV": -0.35, "by_the_learned_potential_alone": {"barrier_eV": 2.95, "energies_along_the_limiting_hop_without_size_correction_eV": [0.05, 0.6, 1.43, 2.45, 3.3, 2.51, 1.39, 0.55, 0.07], "limiting_hop_bows_by_Å": 0.1}}, "ground_state": {"method": "r²SCAN+U", "program": "dft", "energy_above_hull_meV_per_atom": 0, "magnetic_order": "ferrimagnetic"}, "notes_on_the_results": {"notes": ["The supercell has 80 atoms and repeats every 10.7 Å, with the crystal's lattice held. The vacancy is made by removing Gd³⁺, against a uniform background charge, so no polaron goes with it. A real vacancy may take a lower charge than that.", "The supercell's net moment is 73.0 μB with the vacancy at rest, and 73.0 at the saddle, where the moving Gd has 6.7. Each was started from one pattern of spins, and other states of the spins or orbitals, which weren't searched, could shift the barrier. Hops that differ only in the spins of their two sites count as one, so another of them may be lower.", "On the potential's vacancy and saddle, r²SCAN+U found forces of 0.58 eV/Å (rms). Relaxing them in r²SCAN+U moved atoms by up to 0.17 Å. That took 5 steps for the vacancy and 6 steps for the saddle.", "Of 5 candidate hops, the potential has a finished band for 3. With no correction for the cell's size, it has the limiting hop's top at 3.30 eV. The lowest hop that this calculation left to the potential is one of 3.78 Å along ⟨101⟩, with its top at 4.12 eV.", "Joining hops into one network in all three directions takes 3.13 eV, by a calculation that rests partly on structures which only the potential relaxed.", "For such a defect a potential can be much farther from DFT than for a simple ion in a salt. To the potential this lattice is squeezed, with a mean pressure of 6.4 GPa, which can shift its own values. PET-OMat learned the oxides and fluorides of V with a Hubbard U. PET-OMat takes no spins as input, and learned mostly from parallel ones.", "In the supercell the potential has 3.30 eV for the saddle that limits its own easiest path, and on the same structures, with no atom moved, a second potential, MACE-MPA-0, has 3.03 eV."]}, "run_times": {"this_property": ["The learned potential PET-OMat, relaxations and nudged elastic bands for a vacancy's hops, then single points of the smaller cell in MACE-MPA-0 (79 atoms, at least 3 paths, minima and saddles relaxed again with 319 atoms): 7.3 min on 16 vCPUs (AMD EPYC).", "The learned potential PET-OMat, finite-difference Hessian to precondition DFT's steps, 3 runs (79 atoms): 56 to 64 s each on 4 vCPUs, summing to 3.0 min.", "r²SCAN+U single point, 22 runs (79 atoms, 8 k-points, spin-polarised, charged cell): 71 s to 5.4 min each on 16 vCPUs, summing to 54 min.", "Together these used 17 vCPU-hours."]}}